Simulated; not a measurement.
{"formula": "C11H18N4S3", "space_group": "P2_1", "property": "effective masses", "method": {"name": "r²SCAN+rVV10 without spin–orbit coupling or phonons, as the bare bands' conductivity masses, averaged over each edge's carriers at 300 K", "program": "The DFT code and BoltzTraP2 26.3.1"}, "notes": ["A carrier's mass is the harmonic mean over directions.", "The distance to the next band is the least at one k-point, among the states within 0.1 eV of the edge.", "Coordinates of k are in the reciprocal axes of the conventional cell.", "The remaining notes are on the crystal's structure and ground state.", "In a crystal of molecules, the gap in r²SCAN+rVV10 was typically 35 to 45% narrower than by G₀W₀ in our tests."], "values": {"electron_mass_mₑ": 3.5, "electron_masses_by_direction_mₑ": {"at 4° from a": 1.8, "along b": 5.7, "at 4° from the normal to the ab plane": 7.0}, "electron_density_of_states_mass_mₑ": 3.2, "effective_density_of_conduction_states_at_300_K_per_cm3": 1.4e+20, "conduction_bottom_at": "zone-boundary point k = (0.5, 0, −0.5)", "distance_to_the_next_conduction_band_eV": 0.0, "hole_mass_mₑ": 3.2, "hole_masses_by_direction_mₑ": {"along a": 1.2, "along b": 13, "normal to the ab plane": 21}, "hole_density_of_states_mass_mₑ": 3.8, "effective_density_of_valence_states_at_300_K_per_cm3": 1.9e+20, "valence_top_at": "Γ", "distance_to_the_next_valence_band_eV": 0.0}, "structure": {"cell": {"a": 5.546, "b": 9.771, "c": 12.781, "beta": 101.36}, "sites": [["C", "2a", -0.0091, 0, 0.1651], ["C", "2a", 0.0332, 0.2916, 0.5925], ["C", "2a", 0.0296, 0.2896, 0.2428], ["C", "2a", 0.0597, 0.2126, 0.0604], ["C", "2a", 0.0977, 0.0597, 0.0733], ["C", "2a", 0.1448, 0.8723, 0.4906], ["C", "2a", 0.2242, 0.5812, 0.8104], ["C", "2a", 0.2322, 0.72, 0.6455], ["C", "2a", 0.3283, 0.3937, 0.1648], ["C", "2a", 0.3897, 0.7104, 0.2167], ["C", "2a", 0.4891, 0.5851, 0.2822], ["H", "2a", -0.0301, 0.8289, 0.3274], ["H", "2a", 0.0166, 0.6834, 0.4117], ["H", "2a", 0.0071, 0.0142, -0.0024], ["H", "2a", 0.0728, 0.3957, 0.8548], ["H", "2a", 0.1001, 0.9815, 0.4845], ["H", "2a", 0.1337, 0.7384, 0.968], ["H", "2a", 0.1658, 0.2534, 0.0041], ["H", "2a", 0.1336, -0.0056, 0.2375], ["H", "2a", 0.2199, 0.3027, 0.5782], ["H", "2a", 0.1938, 0.7221, 0.2161], ["H", "2a", 0.2924, 0.0347, 0.0838], ["H", "2a", 0.3323, 0.521, 0.7646], ["H", "2a", 0.3353, 0.8593, 0.4812], ["H", "2a", 0.3474, 0.6174, 0.8825], ["H", "2a", 0.3231, 0.0622, 0.7269], ["H", "2a", 0.416, 0.7007, 0.1346], ["H", "2a", 0.4837, 0.8027, 0.2517], ["H", "2a", 0.4911, 0.6024, 0.367], ["N", "2a", 0.1253, 0.8288, 0.5968], ["N", "2a", 0.1422, 0.6995, 0.7412], ["N", "2a", 0.1438, 0.2915, 0.1592], ["N", "2a", 0.3369, 0.4658, 0.2518], ["S", "2a", 0.1159, 0.4119, 0.3393], ["S", "2a", 0.4384, 0.6162, 0.6054], ["S", "2a", 0.5015, 0.4135, 0.0714]], "relaxed_in": "r²SCAN+rVV10", "starting_structure": "a measured one from the Crystallography Open Database"}, "ground_state": {"method": "r²SCAN+rVV10", "program": "dft", "energy_above_hull_meV_per_atom": 173, "magnetic_order": "none"}, "notes_on_the_results": {"notes": ["The remaining notes are on the crystal's structure and ground state.", "Its volume ends 6% smaller than in the measured structure from which it began. The calculation leaves out thermal and zero-point expansion."], "on_the_method": {"known_error": "We have no test on crystals of molecules or on bands as narrow as its electrons' and holes', whose masses depend strongly on the functional, and whose real carriers often hop as small polarons."}}, "run_times": {"this_property": ["r²SCAN+rVV10 single point with band energies, 5 runs (72 atoms, 16 k-points): from 26 s (bands at 30 k-points) to 97 s (bands at 320 k-points) on 16 vCPUs (Intel Xeon), summing to 6.0 min.", "BoltzTraP2, band interpolation and Boltzmann transport (72 atoms, 8 bands, 242 irreducible k-points): 3 s on 4 vCPUs (AMD EPYC).", "Together these used 95 vCPU-minutes."]}}